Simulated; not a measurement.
{"formula": "MnF2", "space_group": "P4_2/mnm", "property": "the optical frequencies, with the atoms that move in each", "method": {"name": "lattice dynamics at Γ, starting from the crystal as relaxed in r²SCAN", "program": "our DFT code", "run_in": "r²SCAN", "as_run": ["Our DFT code calculated the vibrations at Γ from displacements in r²SCAN, for the relaxed crystal, in its magnetic order."], "in_general": "The harmonic frequencies at the zone centre of the primitive cell are calculated in the ground state's own method and magnetic order, for a metal or an insulator. They leave out the longitudinal shift, anharmonicity and the rest of the zone, so they can't show that a crystal is stable. Against 15 or more crystals' measurements, r²SCAN's and HSE06's highest frequency was typically 2 or 3% off, more if soft. Our DFT code gives the force constants, or VASP the forces on displaced atoms, from which our own scripts take them. The scripts impose the crystal's symmetry and the acoustic sum rule, and find the modes."}, "notes": ["Our DFT code calculated the vibrations at Γ from displacements in r²SCAN, for the relaxed crystal, in its magnetic order."], "values": {"lowest_optical_vibration_at_Γ_in_cm⁻¹": 50, "highest_vibration_at_Γ_without_the_longitudinal_shift_in_cm⁻¹": 476}, "structure": {"cell": {"a": 4.867, "c": 3.294}, "sites": [["Mn", "2a", 0, 0, 0], ["F", "4f", 0.3038, 0.3038, 0]], "relaxed_in": "r²SCAN", "starting_structure": "a measured one from the Crystallography Open Database"}, "notes_on_the_results": {"notes": ["Optical vibrations at Γ in cm⁻¹, each with the element that has the largest share of its kinetic energy: 50 (100% F), 116 (76% Mn), 151 (×2, 75% F), 218 (100% F), 232 (×2, 100% F), 256 (×2, 98% Mn), 279 (59% F), 321 (76% F), 328 (100% F), 363 (×2, 82% F), 476 (100% F). In a polar crystal these are the transverse frequencies.", "Each element's frequency in cm⁻¹, if one of its atoms moved in every primitive cell, all in step, with the other atoms held, as a root mean square over sites and directions: Mn 206 and F 270. That leaves out the forces between an atom and its own copies, the nearest 3.3 Å away, so an atom that moved alone could be far faster. The root mean square of all the frequencies at Γ, with the three acoustic ones as zero, is 250 cm⁻¹."]}, "run_times": {"this_calculation": ["Our DFT code, r²SCAN finite-difference Γ-point phonons with their ground state (6 atoms, 175 k-points, spin-polarised): 41 s on 16 vCPUs (Intel Xeon)."]}}